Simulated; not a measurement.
{"material": "amorphous Si₅₂Al₄₈ oxynitride with 20% N", "nominal_atomic_percent": {"Al": 18.46, "N": 12.31, "O": 49.23, "Si": 20.0}, "how_its_cells_were_made": "The learned potential PET-MAD-S 1.6 cooled 6 melts of about 98 atoms (starting temperature 3900 to 4300 K) at 85 to 95 K/ps, with its pressure corrected to DFT's, to 45% of their starting temperature, and then to 300 K in a few ps. VASP, in r²SCAN+rVV10 without spin, then relaxed each glass's atoms and volume at 0 K. Springs kept the hot anions from pairing. So fast a quench leaves more disorder than a real glass has, and the composition may really crystallise or unmix.", "cells": 6, "density": {"method": "The volume that VASP's r²SCAN+rVV10 gave after the learned potential's quench.", "known_error": "It was 4% from the measured density (root mean square) in 45 oxide glasses and dense films.", "g_per_cm3": 2.79}, "thermal_conductivity": {"method": "Calculated by the harmonic theory of Allen and Feldman, in r²SCAN+rVV10 without spin, by our plane-wave PAW DFT code. That relaxed each cell's atoms again at its volume, to 0.003 eV/Å, and found its force constants by perturbation theory, at 500 eV and Γ. They were interpolated to 4×4×4 wavevectors, with the long-ranged forces of the Born charges. A mode's diffusivity sums its couplings to the others by the heat flux, and we gave that sum's delta function a Gaussian's standard deviation of 1.6 to 1.7 meV, which is four spacings of the lower half of the modes. The modes have Bose–Einstein statistics, and the structure is frozen at every temperature. Anharmonicity, the long free paths of sound waves, any electrons' heat and a film's interfaces are left out.", "known_error": "It usually reads low, and it failed its check on films. For about 55 bulk oxide glasses at room temperature, it gave a median 0.8 of the measured value, and 0.65 to 1.1 for eight in ten. About a quarter of those were measured as diffusivities, which we multiplied by our own heat capacities. For 19 oxide and nitride films the median was 0.8 too, but that range was 0.5 to 1.6, and it predicted the changes between one laboratory's films no better than assuming none. In–Zn and In–Ga–Zn oxides read 0.45 to 0.75, and no oxide of Hf or Zr could be checked. Other temperatures are nearly unchecked, and the cold values can be much lower still, as Si₃N₄'s was at 100 K.", "numerical_tests": "In tests on three to fourteen oxide cells each, other k-points, a higher cutoff or HSE06 moved the value at 300 K by under 2%. Twice the atoms moved Al₂O₃'s by 2%, and SiO₂'s by −1 ± 8%. VASP's force constants, with our own sum, agreed within 3% in two cells.", "cautions": ["Some of these results are doubtful; see the notes after them."], "at_300_k_w_per_m_k": 1.11, "its_standard_error_over_the_cells": 0.02, "by_cell_at_300_k_w_per_m_k": {"1": 1.07, "2": 1.16, "3": 1.12, "4": 1.04, "5": 1.12, "6": 1.13}, "thermal_diffusivity_at_300_k_mm2_per_s": 0.531, "by_temperature_w_per_m_k": {"100 K": 0.455, "150 K": 0.695, "200 K": 0.874, "250 K": 1.01, "300 K": 1.11, "400 K": 1.24, "500 K": 1.32, "600 K": 1.37}, "notes_on_the_results": {"cautions": ["In cell 2, halving or doubling the Gaussian changes the value at 100 K by 11%."]}}, "minimum_thermal_conductivity": {"method": "Cahill and Pohl's formula, for comparison, with the speeds of sound from Voigt's averages of VASP's r²SCAN+rVV10 elastic constants. For those a learned potential proposed how the ions follow a strain.", "known_error": "For about 75 oxides and nitrides, the value at 300 K was a median 1.0 times the measured one, and 0.7 to 1.6 for eight in ten. Such cells' Young's moduli average about a fifth under the measured ones, so the speeds are probably a tenth low.", "longitudinal_and_transverse_speeds_km_per_s": [7.37, 4.18], "at_300_k_w_per_m_k": 1.3, "at_high_temperature_w_per_m_k": 1.7}, "thermodynamics": {"method": "Our harmonic sums over the same r²SCAN+rVV10 modes of our DFT code, at constant volume.", "known_error": "They weren't checked against measurements. They leave out anharmonicity, expansion, the glass transition and the configurational entropy.", "heat_capacity_j_per_g_k": {"100 K": 0.225, "150 K": 0.387, "200 K": 0.529, "250 K": 0.649, "300 K": 0.748, "400 K": 0.893, "500 K": 0.987, "600 K": 1.05}, "vibrational_entropy_at_300_k_j_per_k_and_mole_of_atoms": 12.8, "zero_point_energy_mev_per_atom": 100.0}, "vibrations": {"method": "Our sums over the same harmonic r²SCAN+rVV10 modes and Allen–Feldman diffusivities of our DFT code, with the cells pooled. A participation ratio is 1 where all atoms share a mode's energy equally.", "known_error": "They weren't checked against measurements. In four cells of various glasses, VASP's wavenumbers agreed within about 5 cm⁻¹ (root mean square). So small a cell describes the lowest band poorly, and overstates a localised mode's participation ratio.", "columns": ["per cent of the modes", "their mean diffusivity in mm²/s", "per cent of the conductivity at 300 K", "their mean participation ratio at Γ", "per cent of the infrared intensity at Γ, by the Born charges of every cell"], "by_wavenumber_per_cm": {"0 to 100": [2.8, 1.218, 10.4, 0.39, 0.2], "100 to 200": [10.6, 0.723, 22.9, 0.47, 1.1], "200 to 300": [13.6, 0.616, 23.1, 0.48, 2.6], "300 to 400": [13.5, 0.536, 17.9, 0.49, 5.8], "400 to 500": [11.5, 0.442, 10.9, 0.47, 8.1], "500 to 600": [9.1, 0.357, 5.8, 0.4, 8.5], "600 to 700": [8.4, 0.303, 3.8, 0.36, 9.6], "700 to 800": [8.0, 0.237, 2.2, 0.29, 13.5], "800 to 900": [6.8, 0.2, 1.3, 0.2, 15.4], "900 to 1000": [5.6, 0.165, 0.6, 0.14, 11.9], "1000 to 1100": [6.0, 0.227, 0.7, 0.15, 15.0], "1100 to 1200": [3.7, 0.217, 0.3, 0.09, 6.9], "1200 to 1300": [0.5, 0.129, 0.0, 0.03, 1.2]}}, "dielectric_response": {"method": "Perturbation theory in r²SCAN+rVV10 by our DFT code, on a shifted 2×2×2 mesh, with the ions' part from the harmonic modes at Γ. One soft mode can dominate that part in a cell, so these are medians over every cell.", "known_error": "These weren't themselves checked against measurements. In 356 oxide cells both constants were a median 2% above those of a method in VASP, whose static constant erred by about 25% against measured oxides. That one was 1.6 to 1.8 times too high for five of nine films with much La or Zr, and only 0.4 to 0.6 of the four highest measured constants, those of Nb₂O₅, SrTa₂O₆, LaLuO₃ and a bismuth borate.", "electronic_dielectric_constant": 2.78, "static_dielectric_constant": 6.73, "mean_born_charges_e": {"Al": 2.74, "N": -2.09, "O": -1.79, "Si": 3.14}}, "run_times": ["r²SCAN+rVV10 relaxation, perturbation theory with a field and Allen–Feldman sums in our DFT code, 6 runs (96 to 99 atoms): 240 to 401 s each on 16 vCPUs (AMD EPYC)."]}